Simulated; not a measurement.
{"formula": "Rb2TlBr5", "space_group": "I4mm", "property": "effective masses", "method": {"name": "r²SCAN+rVV10 without spin–orbit coupling or phonons, as the bare bands' conductivity masses, averaged over each edge's carriers at 300 K", "program": "The DFT code and BoltzTraP2 26.3.1", "known_error": "In our tests against HSE06 with spin–orbit coupling, r²SCAN's mean masses were 8% off for the electrons of 12 semiconductors and 13% off for the holes of nine, which were mostly too light."}, "notes": ["A carrier's mass is the harmonic mean over directions.", "The distance to the next band is the least at one k-point, among the states within 0.1 eV of the edge.", "Spin–orbit coupling on its heavy atoms can change the masses markedly.", "Coordinates of k are in the reciprocal axes of the conventional cell.", "The remaining notes are on the crystal's structure and ground state.", "The gap of a halide in r²SCAN+rVV10 is typically 25 to 35% too narrow, by our tests."], "caution": "The crystal's structure or ground state is in some doubt; see the notes after the results.", "values": {"electron_mass_mₑ": 0.44, "electron_masses_by_direction_mₑ": {"in the ab plane": 0.37, "along c": 0.67}, "electron_density_of_states_mass_mₑ": 0.43, "effective_density_of_conduction_states_at_300_K_per_cm3": 7e+18, "conduction_bottom_at": "Γ", "distance_to_the_next_conduction_band_eV": 2.98, "hole_mass_mₑ": 1.5, "hole_masses_by_direction_mₑ": {"in the ab plane": 1.1, "along c": 10}, "hole_density_of_states_mass_mₑ": 5.6, "effective_density_of_valence_states_at_300_K_per_cm3": 3.3e+20, "valence_top_at": "near k = (0.34, 0, 0)", "distance_to_the_next_valence_band_eV": 0.26}, "structure": {"cell": {"a": 8.034, "c": 9.5}, "sites": [["Rb", "4b", 0, 0.5, 0], ["Tl", "2a", 0, 0, 0.2061], ["Br", "2a", 0, 0, 0.933], ["Br", "8c", 0.234, 0.234, 0.2582]], "relaxed_in": "r²SCAN+rVV10", "starting_structure": "a calculated one from the Alexandria database"}, "ground_state": {"method": "r²SCAN+rVV10", "program": "dft", "energy_above_hull_meV_per_atom": 46, "magnetic_order": "none"}, "notes_on_the_results": {"notes": ["The remaining notes are on the crystal's structure and ground state.", "Another structure of this formula, one built by analogy with a form of Cs₂TlBr₅, in space group Pnma, lies 40 meV per atom below the crystal."]}, "run_times": {"this_property": ["r²SCAN+rVV10 single point with band energies, 2 runs (8 atoms, 3×3×3 k-mesh): 10 s (bands at 1 k-point) and 18 s (bands at 27 k-points) on 4 vCPUs (Intel Xeon).", "r²SCAN+rVV10 single point with band energies, 5 runs (8 atoms, 3×3×3 k-mesh): from 8 s (bands at 115 k-points) to 25 s (bands at 320 k-points) on 16 vCPUs (Intel Xeon), summing to 91 s.", "BoltzTraP2, band interpolation and Boltzmann transport (8 atoms, 3 bands, 524 irreducible k-points): 12 s on 4 vCPUs (AMD EPYC).", "Together these used 27 vCPU-minutes."]}}